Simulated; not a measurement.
{"formula": "K2Sn2S5", "space_group": "C2/c", "property": "relaxed structure and ground state", "method": {"name": "PBEsol", "program": "VASP 6.6.1", "in_general": "The crystal is relaxed with density functional theory in VASP, a plane-wave PAW code, using PBEsol, a GGA functional, with spin. DFT starts from a learned potential's guess (PET-MAD or PET-OMat) where that lies near the starting structure, and from the starting structure too where the guess goes far. A few collinear magnetic orders are tried wherever a moment survives, and the relaxation keeps the starting symmetry unless such an order lowers it. All this is at 0 K, for perfectly ordered crystals, without zero-point energy, spin–orbit coupling, a Hubbard U or long-range dispersion forces. VASP gives the energies, forces and stresses, and our own optimiser moves the atoms and the cell, with the stress corrected for the finite cutoff."}, "structure": {"cell": {"a": 11.046, "b": 7.788, "c": 11.521, "beta": 107.91}, "sites": [["K", "8f", 0.2215, 0.1663, 0.3175], ["Sn", "8f", 0.0939, 0.3432, 0.942], ["S", "4e", 0, 0.8214, 0.25], ["S", "8f", 0.0182, 0.368, 0.1202], ["S", "8f", 0.1953, 0.0497, 0.0385]], "relaxed_in": "PBEsol", "starting_structure": "a calculated one from the Materials Project", "before_relaxation": {"space_group": "C2/c", "cell": {"a": 11.124, "b": 7.84, "c": 11.684, "beta": 108.38}, "sites": [["K", "8f", 0.2193, 0.165, 0.3168], ["Sn", "8f", 0.0939, 0.3439, 0.9422], ["S", "4e", 0, 0.8164, 0.25], ["S", "8f", 0.0191, 0.3687, 0.1175], ["S", "8f", 0.1964, 0.0512, 0.0379]]}}, "values": {"volume_Å3_per_atom": 26.2, "density_g_per_cm3": 3.35, "formation_energy_eV_per_atom": -0.783, "band_gap_eV": 1.47, "least_direct_gap_eV": 1.71, "magnetic_order": "none"}, "notes_on_the_results": {"notes": ["Relaxed K₂Sn₂S₅: space group C2/c, 18 atoms in the primitive cell, 26.20 Å³ per atom, 3.35 g/cm³", "Neighbours: K has 8 S at 3.09 to 3.61 Å [1 more S at 3.99 Å]. Sn has 5 S at 2.42 to 2.64 Å [SnS₅ trigonal bipyramid]. S1 has 2 Sn at 2.49 Å (118° apart) and 4 K (2 at 3.55 and 2 at 3.61 Å). S2 has 2 Sn at 2.45 and 2.56 Å (95° apart) and 3 K (1 at 3.09, 1 at 3.34 and 1 at 3.59 Å). S3 has 2 Sn at 2.42 and 2.64 Å (91° apart) and 3 K (1 at 3.14, 1 at 3.27 and 1 at 3.40 Å). The shortest Sn–Sn distance is 3.60 Å and K–Sn 3.83 Å.", "Formation energy: −0.783 eV per atom, from bcc K (space group Im-3m), white Sn (space group I4_1/amd; PBEsol puts this form 30 meV per atom lower than grey Sn) and orthorhombic S₈ (space group Fddd).", "Magnetism: no moments survive from a start with parallel spins.", "Band gap (PBEsol): 1.47 eV, indirect, from the zone-boundary point k = (1, 0, 0) to Γ. The least direct gap is 1.71 eV, at Γ. Here k is in the reciprocal axes of the conventional cell."]}, "run_times": {"this_calculation": ["VASP, PBEsol single point, 2 runs (18 atoms): 48 s (15 k-points, spin-polarised, light settings) and 59 s (48 k-points) on 32 vCPUs (AMD EPYC).", "The learned potential PET-OMat, finite-difference Hessian to precondition DFT's relaxation (18 atoms): 7 s on 4 vCPUs (AMD EPYC).", "VASP, PBEsol relaxation (18 atoms, 15 k-points, 3 steps): 87 s on 32 vCPUs (AMD EPYC).", "VASP, PBEsol single point with band energies (18 atoms, 24 k-points, bands at 61 k-points): 4.5 min on 32 vCPUs (AMD EPYC).", "Together these used 4.1 vCPU-hours."]}}